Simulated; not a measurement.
{"formula": "Ni2GaSeS2", "space_group": "P1", "property": "altermagnetism and spin splitting", "method": {"name": "r²SCAN", "program": "dft", "known_error": "Its classing of a given order agreed with a second analysis for all 137 antiferromagnets in our tests, so it is as sure as the calculated order and structure."}, "notes": ["These values belong to the calculated collinear order, which may well not be the real one, and another order would have others.", "The remaining notes are on the crystal's structure and ground state.", "r²SCAN's large moments can open a gap in a chalcogenide or pnictide of Fe, Co or Ni that is really a metal, as FeSe is, though a real gap may also be over twice as wide.", "r²SCAN can choose the wrong magnetic order, or give one to a crystal that really has none."], "caution": "The crystal's structure or ground state is in some doubt; see the notes after the results.", "structure": {"cell": {"a": 6.437, "b": 6.474, "c": 6.561, "alpha": 70, "beta": 78.77, "gamma": 60.87}, "sites": [["Ni", "1a", 0, 0, 0], ["Ni", "1a", 0.0487, 0.4553, 0.4809], ["Ni", "1a", 0.3882, 0.3457, 0.9805], ["Ni", "1a", 0.7027, 0.1789, 0.521], ["Ga", "1a", 0.3555, 0.8129, 0.5114], ["Ga", "1a", 0.7179, 0.6359, 0.0114], ["Se", "1a", 0.3542, 0.9644, 0.1161], ["Se", "1a", 0.7189, 0.7741, 0.6145], ["S", "1a", 0.0341, 0.1035, 0.6423], ["S", "1a", 0.0468, 0.6123, 0.119], ["S", "1a", 0.3486, 0.4431, 0.6221], ["S", "1a", 0.6975, 0.2717, 0.1539]], "relaxed_in": "r²SCAN", "starting_structure": "a calculated one from the Open Quantum Materials Database"}, "values": {"is_altermagnet": false, "largest_spin_moment_within_a_sphere_μB": 1.16, "best_other_order_less_best_altermagnet_meV_per_magnetic_atom": -13}, "ground_state": {"method": "r²SCAN", "program": "dft", "energy_above_hull_meV_per_atom": 54, "magnetic_order": "antiferromagnetic"}, "notes_on_the_results": {"notes": ["In the calculated order, spins are parallel out to 3.65 Å, and opposed in all of the Ni2–Ni4 pairs at 3.71 Å and in none of the Ni1–Ni2 pairs at 3.74 Å. An element's sites are numbered as they come in the structure. The real crystal's pattern can be another.", "It isn't an altermagnet, since a translation takes one spin's atoms to the other's, which makes the two spins' bands the same at every k-point. Of the orders that were searched, the best altermagnet lies 13 meV per Ni higher. That compares the best order of each sort on the structure and k-points of the search's rougher runs, and so leaves out what each gains by relaxing.", "The remaining notes are on the crystal's structure and ground state.", "The crystal's relaxation began in space group Cc with 12 atoms in the primitive cell, and didn't keep that symmetry."]}}